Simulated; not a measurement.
{"title": "Infrared bands before and after a step. Later ligand exchange, on amorphous SiO₂ with 4.1 OH per nm²: first Ru(EtCp)(dmpd) binds at O–H and loses dmpd as Hdmpd; and in this step the grafted group loses EtCp as EtCpH to another O–H", "sort": "later ligand exchange", "process": "Steps of this sort occur in a precursor's half-cycle of atomic layer deposition. These molecules and this surface are one of many combinations that were calculated for comparison, and need not be a working process.", "equation": "O–H* + O–Ru(EtCp)* → (O)₂Ru* + EtCpH", "notation": "A star marks what is bound to the surface. The atoms before a grafted atom count the surface's hydrogens that its ligands have taken, and it may be bonded to more. EtCp is ethylcyclopentadienyl and dmpd is 2,4-dimethylpentadienyl.", "surface": "amorphous SiO₂ with 4.1 OH per nm², carrying the product of O–H* + Ru(EtCp)(dmpd) → O–Ru(EtCp)* + Hdmpd. Its Ru atom is bonded to one O and one OH of the face's own", "molecules": ["Ru(EtCp)(dmpd), (2,4-dimethylpentadienyl)(ethylcyclopentadienyl)ruthenium (DER)", "EtCpH, 1-ethylcyclopentadiene"], "method": {"structures": "The slab was cut from a glass that the learned potential PET-MAD-S 1.6 quenched from the melt, and that r²SCAN+rVV10 relaxed to zero stress. Its lower part is held, and the cut bonds there are capped with H or OH. That potential chose which silanols to condense, and annealed the top, and r²SCAN+rVV10 then chose among several forms. This is one patch of 1.5 nm² of one glass, whose sites differ from each other and from other patches'. It has strained small rings, and hollows about 5 Å deep. The first exchange was kept to silanols with another Si's within 3.2 Å, so that a second is in reach. A learned potential (or in a few steps a rule) proposed the step's product, and r²SCAN+rVV10 in our DFT code relaxed it and the surface before the step. Lower forms may exist. The periodic cell is 12.05 by 12.04 Å at 91°, with about 10 Å of vacuum along z. For this record each method relaxed all but the 34 held atoms again, in that same cell, by our quasi-Newton optimiser on VASP's forces, to 0.015 eV/Å unless a doubt says otherwise.", "dft": "Plane-wave PAW DFT in VASP 6.6.1, with a cutoff of 520 eV, the Γ point alone, Gaussian smearing of 0.01 eV, a dipole correction, and no spin unless a note says so. A value is r²SCAN+rVV10's unless it names another method.", "vibrations": "Each method's force constants are from central differences of its forces, at ±0.03 Å, or ±0.015 Å for an H on C, N, O, F or another H. Only the atoms whose positions are listed move: the added and the reacting groups, some other groups whose bond to H the step stretches, shortens or turns, and some of the atoms that hold them. The others are held in place, and atoms that a translation of the slab relates share their constants.", "bands": "A band gathers nearby modes with one assignment, and gives their summed intensity and their mean wavenumber, weighted by the intensities of r²SCAN+rVV10's modes. Another method's modes, and those with every moving H replaced by D, are matched by overlap, and left out where that is poor. Modes under 300 cm⁻¹ aren't given, nor the slab's own, nor most that are dark because like groups move out of phase. A band's coupling is the kinetic energy that the held neighbours would have as free masses, as a share of its own. It's stated from 4%, where the band is less sure, and the band is left out from 8%, or from 30% for a ligand's own motion. Some that are given still lie among the slab's own phonons, and would mix with them.", "assignments": "Our code makes the assignments, by each bond's share of the potential energy and the bends' kinetic energies. Shares are rough for bends, and for bonds in a ring or a bridge, so a name with a share under half is unsure too. “On” lists a group's bonded neighbours, and a dash says nothing of a bond's order. Symmetric and antisymmetric compare a bridge's bonds to like atoms, and otherwise the like bonds of the atom that is named first. A skeletal bend changes the directions of the named atom's bonds to heavy atoms. Its share is scaled down above 1100 cm⁻¹, where such motion is mostly recoil. A group is called hydrogen-bonded if its H points towards a C, N, O or F within 2.2 Å, and weakly so within 2.6 Å. Those limits are 2.3 and 2.9 Å for a heavier chalcogen or halogen, and 1.8 and 2.05 Å for a hydride. A force constant is the Cartesian one between the bond's two atoms, along the bond, and not a valence one.", "intensities": "An intensity is the usual double-harmonic one, per mole of cells, for only the named directions of the field. The normal one is from the slope of the whole cell's dipole, so it includes the slab's screening, and is that for a field in the vacuum. That slope is found from the forces in fields of ±0.1 V/Å in PBEsol, and otherwise from the displacements. The in-plane one sums both directions, from PBEsol's Born charges by perturbation theory, with no dipole correction. These are rough on so few k-points, and what their sum misses zero by is taken off the slab's own heavy atoms. No in-plane one is given for a structure with spin, a gap under 0.5 eV or Born charges that failed our checks, where a band that looks weak may be strong for a field along the surface.", "anharmonicity": "“With anharmonicity” is an estimate for stretches of H, which takes each bond as a Morse oscillator whose exponent is from DFT's forces at ±0.06 Å, with one exponent for all of a carbon's H. It's rough for hydrogen-bonded groups."}, "known_errors": ["Against 27 measured bands of groups on oxides and nitrides, mostly as powders or films, r²SCAN+rVV10's wavenumbers (with anharmonicity for stretches of H, and otherwise harmonic) are a median 1.5% off, or 27 cm⁻¹, with 11 too high. 25 are within 6%, and the worst is 9% off. Of 24 differences of 20 cm⁻¹ or more between like bands, 19 have the right sign, and their median error is 60%. 2 more measured bands couldn't be matched with a calculated one. 1 hadn't finished, and couldn't turn the verdict. That missed our marks, which were a median of 2.5%, nine in ten within 6%, four signs in five, and differences to 50%.", "Intensities weren't checked on surfaces. In 21 measured bands of 8 small gases, r²SCAN+rVV10's are a median 18% off, and lie between 0.7 and 1.6 times the measured ones, which are themselves unsure by 10 to 20%.", "The former's intensities of over 10 km/mol changed by a median of under 1% (at most 87%).", "The former's intensities of over 10 km/mol changed by a median 3% (at most 25%).", "Wavenumbers are unscaled, and are for this one structure at rest, with its periodic images moving in phase. Overtones, Fermi resonances, line widths, temperature, other conformers and sites, and coupling to groups that are held are all left out."], "before_the_step": {"moving_atoms": "RuSi₃C₇H₁₂O₄", "modes_given": "49 of 81", "bands": [{"assignment": "O–H stretch of weakly hydrogen-bonded OH on Si", "at": "O90", "modes": 1, "harmonic_per_cm": {"r²SCAN+rVV10": 3745, "rev-vdW-DF2": 3612, "PBEsol": 3595}, "with_anharmonicity_per_cm": 3554, "harmonic_with_D_per_cm": 2725, "normal_intensity_km_per_mol": {"r²SCAN+rVV10": 1.1, "rev-vdW-DF2": 1.1, "PBEsol": 0.4}, "bond_Å": {"r²SCAN+rVV10": 0.966, "rev-vdW-DF2": 0.977, "PBEsol": 0.979}, "force_constant_eV_per_Å2": 47.5, "hydrogen_bond": "2.28 Å from H to O"}, {"assignment": "O–H stretch of hydrogen-bonded OH on Ru and Si", "at": "O94", "modes": 1, "harmonic_per_cm": {"r²SCAN+rVV10": 3409, "rev-vdW-DF2": 3230, "PBEsol": 3134}, "with_anharmonicity_per_cm": 3151, "harmonic_with_D_per_cm": 2492, "bond_Å": {"r²SCAN+rVV10": 0.979, "rev-vdW-DF2": 0.994, "PBEsol": 1.001}, "force_constant_eV_per_Å2": 40.8, "hydrogen_bond": "1.76 Å from H to O"}, {"assignment": "C–H stretch of CH on two C and Ru", "at": "C102 C106 C107 C108", "modes": 4, "harmonic_per_cm": {"r²SCAN+rVV10": 3210, "rev-vdW-DF2": 3126, "PBEsol": 3130}, "range_per_cm": [3195, 3221], "with_anharmonicity_per_cm": 3083, "harmonic_with_D_per_cm": 2378, "normal_intensity_km_per_mol": {"r²SCAN+rVV10": 4.8, "rev-vdW-DF2": 5.3, "PBEsol": 3.8}, "in_plane_intensity_km_per_mol": {"PBEsol": 4.7}, "bond_Å": {"r²SCAN+rVV10": 1.081, "rev-vdW-DF2": 1.09, "PBEsol": 1.092}, "force_constant_eV_per_Å2": 33.6}, {"assignment": "antisymmetric C–H stretch of CH₃ on C", "at": "C105", "modes": 2, "harmonic_per_cm": {"r²SCAN+rVV10": 3101, "rev-vdW-DF2": 3010, "PBEsol": 3031}, "range_per_cm": [3095, 3106], "with_anharmonicity_per_cm": 2974, "harmonic_with_D_per_cm": 2296, "normal_intensity_km_per_mol": {"r²SCAN+rVV10": 0.3, "rev-vdW-DF2": 0.1, "PBEsol": 0.1}, "in_plane_intensity_km_per_mol": {"PBEsol": 58}, "bond_Å": {"r²SCAN+rVV10": 1.093, "rev-vdW-DF2": 1.102, "PBEsol": 1.103}, "force_constant_eV_per_Å2": 29.9}, {"assignment": "antisymmetric C–H stretch of CH₂ on two C", "at": "C104", "modes": 1, "harmonic_per_cm": {"r²SCAN+rVV10": 3049, "rev-vdW-DF2": 2962, "PBEsol": 2977}, "with_anharmonicity_per_cm": 2919, "harmonic_with_D_per_cm": 2256, "normal_intensity_km_per_mol": {"r²SCAN+rVV10": 0.7, "rev-vdW-DF2": 0.8, "PBEsol": 0.6}, "in_plane_intensity_km_per_mol": {"PBEsol": 1.9}, "bond_Å": {"r²SCAN+rVV10": 1.095, "rev-vdW-DF2": 1.105, "PBEsol": 1.106}, "force_constant_eV_per_Å2": 29.1}, {"assignment": "symmetric C–H stretch of CH₃ on C", "at": "C105", "modes": 1, "harmonic_per_cm": {"r²SCAN+rVV10": 3019, "rev-vdW-DF2": 2937, "PBEsol": 2951}, "with_anharmonicity_per_cm": 2892, "harmonic_with_D_per_cm": 2169, "normal_intensity_km_per_mol": {"r²SCAN+rVV10": 5.9, "rev-vdW-DF2": 6.3, "PBEsol": 6.7}, "in_plane_intensity_km_per_mol": {"PBEsol": 4.3}, "bond_Å": {"r²SCAN+rVV10": 1.093, "rev-vdW-DF2": 1.103, "PBEsol": 1.103}, "force_constant_eV_per_Å2": 29.8}, {"assignment": "symmetric C–H stretch of CH₂ on two C", "at": "C104", "modes": 1, "harmonic_per_cm": {"r²SCAN+rVV10": 2988, "rev-vdW-DF2": 2900, "PBEsol": 2923}, "with_anharmonicity_per_cm": 2859, "harmonic_with_D_per_cm": 2178, "normal_intensity_km_per_mol": {"r²SCAN+rVV10": 4.6, "rev-vdW-DF2": 4.9, "PBEsol": 6.4}, "in_plane_intensity_km_per_mol": {"PBEsol": 18}, "bond_Å": {"r²SCAN+rVV10": 1.099, "rev-vdW-DF2": 1.108, "PBEsol": 1.109}, "force_constant_eV_per_Å2": 28.2}, {"assignment": "O–H stretch of hydrogen-bonded OH on Si", "at": "O98", "modes": 1, "harmonic_per_cm": {"r²SCAN+rVV10": 2783, "rev-vdW-DF2": 2647, "PBEsol": 2520}, "harmonic_with_D_per_cm": 2039, "bond_Å": {"r²SCAN+rVV10": 1.014, "rev-vdW-DF2": 1.028, "PBEsol": 1.04}, "force_constant_eV_per_Å2": 27.9, "hydrogen_bond": "1.50 Å from H to O"}, {"assignment": "antisymmetric deformation of CH₃ on C", "at": "C105", "share_percent": 45, "mixed_with": "bend of CH on two C and Ru (20%)", "modes": 3, "harmonic_per_cm": {"r²SCAN+rVV10": 1490, "rev-vdW-DF2": 1449, "PBEsol": 1439}, "range_per_cm": [1480, 1496], "normal_intensity_km_per_mol": {"r²SCAN+rVV10": 1.0, "rev-vdW-DF2": 0.7, "PBEsol": 1.1}, "in_plane_intensity_km_per_mol": {"PBEsol": 35}}, {"assignment": "scissor of CH₂ on two C", "at": "C104", "modes": 1, "harmonic_per_cm": {"r²SCAN+rVV10": 1460, "rev-vdW-DF2": 1419, "PBEsol": 1398}, "normal_intensity_km_per_mol": {"r²SCAN+rVV10": 2.1, "rev-vdW-DF2": 2.0, "PBEsol": 2.2}, "in_plane_intensity_km_per_mol": {"PBEsol": 2.0}}, {"assignment": "C–C stretch of CH on two C and Ru", "at": "C106 C107 C108", "share_percent": 39, "mixed_with": "bend of CH on two C and Ru (27%)", "modes": 3, "harmonic_per_cm": {"r²SCAN+rVV10": 1395, "rev-vdW-DF2": 1362, "PBEsol": 1366}, "range_per_cm": [1383, 1409], "harmonic_with_D_per_cm": 1332, "normal_intensity_km_per_mol": {"r²SCAN+rVV10": 2.9, "rev-vdW-DF2": 2.7, "PBEsol": 1.8}, "in_plane_intensity_km_per_mol": {"PBEsol": 7.7}, "bond_Å": {"r²SCAN+rVV10": 1.434, "rev-vdW-DF2": 1.44, "PBEsol": 1.438}, "force_constant_eV_per_Å2": 27.6}, {"assignment": "umbrella of CH₃ on C", "at": "C105", "share_percent": 38, "mixed_with": "bend of CH on two C and Ru (31%); C–C stretch of CH on two C and Ru (22%)", "modes": 1, "harmonic_per_cm": {"r²SCAN+rVV10": 1387, "rev-vdW-DF2": 1354}, "normal_intensity_km_per_mol": {"r²SCAN+rVV10": 0.0, "rev-vdW-DF2": 0.2}}, {"assignment": "wag of CH₂ on two C", "at": "C104", "share_percent": 30, "mixed_with": "C–C stretch of CH on two C and Ru (21%); bend of CH on two C and Ru (21%)", "modes": 1, "harmonic_per_cm": {"r²SCAN+rVV10": 1334, "rev-vdW-DF2": 1299, "PBEsol": 1293}, "normal_intensity_km_per_mol": {"r²SCAN+rVV10": 0.0, "rev-vdW-DF2": 0.0, "PBEsol": 0.4}, "in_plane_intensity_km_per_mol": {"PBEsol": 8.4}}, {"assignment": "twist of CH₂ on two C", "at": "C104", "share_percent": 50, "mixed_with": "rock of CH₃ on C (20%); bend of CH on two C and Ru (19%)", "modes": 1, "harmonic_per_cm": {"r²SCAN+rVV10": 1287, "rev-vdW-DF2": 1247, "PBEsol": 1233}, "harmonic_with_D_per_cm": 981, "normal_intensity_km_per_mol": {"r²SCAN+rVV10": 0.1, "rev-vdW-DF2": 0.1, "PBEsol": 0.2}, "in_plane_intensity_km_per_mol": {"PBEsol": 3.3}}, {"assignment": "bend of CH on two C and Ru", "at": "C102 C106 C107 C108", "share_percent": 42, "mixed_with": "C–C stretch of CH on two C and Ru (22%)", "modes": 2, "harmonic_per_cm": {"r²SCAN+rVV10": 1232, "rev-vdW-DF2": 1201, "PBEsol": 1193}, "range_per_cm": [1220, 1242], "normal_intensity_km_per_mol": {"r²SCAN+rVV10": 0.8, "rev-vdW-DF2": 0.7, "PBEsol": 0.8}, "in_plane_intensity_km_per_mol": {"PBEsol": 2.7}}, {"assignment": "bend of OH on Si", "at": "O98", "modes": 1, "harmonic_per_cm": {"r²SCAN+rVV10": 1171, "rev-vdW-DF2": 1149, "PBEsol": 1164}, "harmonic_with_D_per_cm": 852}, {"assignment": "rock of CH₃ on C", "at": "C105", "share_percent": 34, "mixed_with": "C–C stretch of CH₃ on C (16%)", "modes": 2, "harmonic_per_cm": {"r²SCAN+rVV10": 1078, "rev-vdW-DF2": 1049, "PBEsol": 1050}, "range_per_cm": [1076, 1090], "normal_intensity_km_per_mol": {"r²SCAN+rVV10": 1.5, "rev-vdW-DF2": 1.5, "PBEsol": 1.4}}, {"assignment": "bend of OH on Ru and Si", "at": "O94", "share_percent": 57, "mixed_with": "bend of OH on Si (23%)", "modes": 1, "harmonic_per_cm": {"r²SCAN+rVV10": 1076, "rev-vdW-DF2": 1080, "PBEsol": 1088}}, {"assignment": "Si–O stretch of OH on Si", "at": "O98", "share_percent": 53, "mixed_with": "Si–O stretch of O on Ru and Si (20%)", "modes": 1, "harmonic_per_cm": {"r²SCAN+rVV10": 1065, "rev-vdW-DF2": 1035, "PBEsol": 1046}, "harmonic_with_D_per_cm": 1061, "bond_Å": {"r²SCAN+rVV10": 1.583, "rev-vdW-DF2": 1.594, "PBEsol": 1.59}, "force_constant_eV_per_Å2": 33.9}, {"assignment": "bend of CH on two C and Ru", "at": "C102 C106 C107 C108", "share_percent": 52, "mixed_with": "C–C stretch of CH on two C and Ru (25%)", "modes": 3, "harmonic_per_cm": {"r²SCAN+rVV10": 1052, "rev-vdW-DF2": 1024, "PBEsol": 1018}, "range_per_cm": [1027, 1071]}, {"assignment": "Si–O stretch of O on Ru and Si", "at": "O96", "share_percent": 64, "mixed_with": "Si–O stretch of OH on Si (24%)", "modes": 1, "harmonic_per_cm": {"r²SCAN+rVV10": 1007, "rev-vdW-DF2": 974, "PBEsol": 975}, "harmonic_with_D_per_cm": 1013, "bond_Å": {"r²SCAN+rVV10": 1.588, "rev-vdW-DF2": 1.602, "PBEsol": 1.604}, "force_constant_eV_per_Å2": 31.8}, {"assignment": "C–C stretch of CH₃ on C", "at": "C105", "share_percent": 38, "mixed_with": "rock of CH₃ on C (21%)", "modes": 1, "harmonic_per_cm": {"r²SCAN+rVV10": 989, "rev-vdW-DF2": 964, "PBEsol": 962}, "harmonic_with_D_per_cm": 771, "normal_intensity_km_per_mol": {"r²SCAN+rVV10": 0.1, "rev-vdW-DF2": 0.4, "PBEsol": 1.8}, "bond_Å": {"r²SCAN+rVV10": 1.525, "rev-vdW-DF2": 1.53, "PBEsol": 1.522}, "force_constant_eV_per_Å2": 18.1}, {"assignment": "bend of OH on Si", "at": "O90", "share_percent": 57, "mixed_with": "bend of OH on Ru and Si (31%)", "modes": 1, "harmonic_per_cm": {"r²SCAN+rVV10": 966, "rev-vdW-DF2": 951, "PBEsol": 958}}, {"assignment": "torsion of OH on Si", "at": "O98", "modes": 1, "harmonic_per_cm": {"r²SCAN+rVV10": 941, "rev-vdW-DF2": 928, "PBEsol": 970}, "harmonic_with_D_per_cm": 679, "normal_intensity_km_per_mol": {"r²SCAN+rVV10": 0.5, "rev-vdW-DF2": 0.1, "PBEsol": 3.2}}, {"assignment": "Si–O stretch of OH on Si", "at": "O90", "modes": 1, "harmonic_per_cm": {"r²SCAN+rVV10": 908, "rev-vdW-DF2": 876, "PBEsol": 882}, "harmonic_with_D_per_cm": 903, "bond_Å": {"r²SCAN+rVV10": 1.638, "rev-vdW-DF2": 1.652, "PBEsol": 1.651}, "force_constant_eV_per_Å2": 24.6}, {"assignment": "Si–O stretch of OH on Ru and Si", "at": "O94", "share_percent": 72, "modes": 1, "harmonic_per_cm": {"r²SCAN+rVV10": 868, "rev-vdW-DF2": 843, "PBEsol": 853}, "harmonic_with_D_per_cm": 862, "normal_intensity_km_per_mol": {"r²SCAN+rVV10": 1.4, "rev-vdW-DF2": 0.5, "PBEsol": 4.2}, "bond_Å": {"r²SCAN+rVV10": 1.656, "rev-vdW-DF2": 1.668, "PBEsol": 1.664}, "force_constant_eV_per_Å2": 21.2}, {"assignment": "bend of CH on two C and Ru", "at": "C102 C106 C107 C108", "share_percent": 74, "modes": 5, "harmonic_per_cm": {"r²SCAN+rVV10": 864, "rev-vdW-DF2": 837, "PBEsol": 832}, "range_per_cm": [839, 914], "harmonic_with_D_per_cm": 683}, {"assignment": "skeletal bend at CH on two C and Ru", "at": "C102 C106 C107", "share_percent": 45, "mixed_with": "bend of CH on two C and Ru (25%); skeletal bend at Ru on five C and two O (19%)", "modes": 1, "harmonic_per_cm": {"r²SCAN+rVV10": 830, "rev-vdW-DF2": 804, "PBEsol": 799}, "normal_intensity_km_per_mol": {"r²SCAN+rVV10": 0.0, "rev-vdW-DF2": 0.1, "PBEsol": 0.1}, "in_plane_intensity_km_per_mol": {"PBEsol": 0.7}}, {"assignment": "rock of CH₂ on two C", "at": "C104", "share_percent": 49, "mixed_with": "rock of CH₃ on C (34%)", "modes": 1, "harmonic_per_cm": {"r²SCAN+rVV10": 793, "rev-vdW-DF2": 768, "PBEsol": 758}, "harmonic_with_D_per_cm": 607, "normal_intensity_km_per_mol": {"r²SCAN+rVV10": 0.0, "rev-vdW-DF2": 0.0, "PBEsol": 0.5}}, {"assignment": "skeletal bend at C on three C and Ru", "at": "C103", "share_percent": 29, "mixed_with": "antisymmetric Ru–C stretch of CH on two C and Ru (17%)", "modes": 1, "harmonic_per_cm": {"r²SCAN+rVV10": 602, "rev-vdW-DF2": 579, "PBEsol": 587}, "harmonic_with_D_per_cm": 537, "normal_intensity_km_per_mol": {"r²SCAN+rVV10": 0.0, "rev-vdW-DF2": 0.0, "PBEsol": 0.1}, "in_plane_intensity_km_per_mol": {"PBEsol": 0.1}}, {"assignment": "Ru–C stretch of CH on two C and Ru", "at": "C102 C106 C108", "share_percent": 42, "coupling_percent": 8, "modes": 2, "harmonic_per_cm": {"r²SCAN+rVV10": 496, "rev-vdW-DF2": 483, "PBEsol": 496}, "range_per_cm": [490, 504], "harmonic_with_D_per_cm": 469, "bond_Å": {"r²SCAN+rVV10": 2.096, "rev-vdW-DF2": 2.104, "PBEsol": 2.084}, "force_constant_eV_per_Å2": 9.5}, {"assignment": "Ru–C stretch of CH on two C and Ru", "at": "C107 C108", "share_percent": 56, "modes": 1, "harmonic_per_cm": {"r²SCAN+rVV10": 436, "rev-vdW-DF2": 426, "PBEsol": 441}, "harmonic_with_D_per_cm": 408, "normal_intensity_km_per_mol": {"r²SCAN+rVV10": 0.2, "rev-vdW-DF2": 0.1, "PBEsol": 0.1}, "bond_Å": {"r²SCAN+rVV10": 2.117, "rev-vdW-DF2": 2.128, "PBEsol": 2.106}, "force_constant_eV_per_Å2": 8.7}], "strongest_left_out_for_their_coupling": ["skeletal bend at CH on two C and Ru", "bend of OH on Ru and Si", "torsion of OH on Si", "Ru–O stretch of OH on Ru and Si", "Ru–O stretch of O on Ru and Si", "skeletal bend at Si on four O"], "agreement": "rev-vdW-DF2's wavenumbers lie a mean 2.8% below r²SCAN+rVV10's, and it agrees on the order of 102 of 102 pairs of bands 20 to 200 cm⁻¹ apart. PBEsol's wavenumbers lie a mean 2.6% below r²SCAN+rVV10's, and it agrees on the order of 95 of 97 pairs of bands 20 to 200 cm⁻¹ apart."}, "after_the_step": {"moving_atoms": "RuSi₃H₂O₄", "modes_given": "7 of 30", "bands": [{"assignment": "O–H stretch of OH on Si", "at": "O98", "modes": 1, "harmonic_per_cm": {"r²SCAN+rVV10": 3822, "rev-vdW-DF2": 3688, "PBEsol": 3714}, "with_anharmonicity_per_cm": 3634, "harmonic_with_D_per_cm": 2785, "bond_Å": {"r²SCAN+rVV10": 0.961, "rev-vdW-DF2": 0.972, "PBEsol": 0.972}, "force_constant_eV_per_Å2": 50.3}, {"assignment": "O–H stretch of weakly hydrogen-bonded OH on Si", "at": "O94", "modes": 1, "harmonic_per_cm": {"r²SCAN+rVV10": 3794, "rev-vdW-DF2": 3646, "PBEsol": 3629}, "with_anharmonicity_per_cm": 3601, "harmonic_with_D_per_cm": 2762, "bond_Å": {"r²SCAN+rVV10": 0.962, "rev-vdW-DF2": 0.973, "PBEsol": 0.976}, "force_constant_eV_per_Å2": 49.1, "hydrogen_bond": "2.25 Å from H to O"}, {"assignment": "Si–O stretch of O on Ru and Si", "at": "O90", "share_percent": 70, "modes": 1, "harmonic_per_cm": {"r²SCAN+rVV10": 1016, "rev-vdW-DF2": 976, "PBEsol": 991}, "harmonic_with_D_per_cm": 1015, "bond_Å": {"r²SCAN+rVV10": 1.601, "rev-vdW-DF2": 1.617, "PBEsol": 1.613}, "force_constant_eV_per_Å2": 28.5}, {"assignment": "Si–O stretch of OH on Si", "at": "O98", "share_percent": 66, "mixed_with": "Si–O stretch of O on Ru and Si (16%)", "modes": 1, "harmonic_per_cm": {"r²SCAN+rVV10": 991, "rev-vdW-DF2": 957, "PBEsol": 967}, "harmonic_with_D_per_cm": 971, "normal_intensity_km_per_mol": {"r²SCAN+rVV10": 0.1, "rev-vdW-DF2": 1.9, "PBEsol": 0.2}, "bond_Å": {"r²SCAN+rVV10": 1.609, "rev-vdW-DF2": 1.622, "PBEsol": 1.618}, "force_constant_eV_per_Å2": 30.1}, {"assignment": "Si–O stretch of O on Ru and Si", "at": "O96", "modes": 1, "harmonic_per_cm": {"r²SCAN+rVV10": 951, "rev-vdW-DF2": 907, "PBEsol": 918}, "harmonic_with_D_per_cm": 951, "bond_Å": {"r²SCAN+rVV10": 1.607, "rev-vdW-DF2": 1.624, "PBEsol": 1.622}, "force_constant_eV_per_Å2": 28.6}, {"assignment": "Si–O stretch of OH on Si", "at": "O94", "share_percent": 46, "mixed_with": "bend of OH on Si (29%); motion of the slab's own bonds (16%)", "modes": 1, "harmonic_per_cm": {"r²SCAN+rVV10": 843, "rev-vdW-DF2": 827, "PBEsol": 833}, "bond_Å": {"r²SCAN+rVV10": 1.668, "rev-vdW-DF2": 1.682, "PBEsol": 1.677}, "force_constant_eV_per_Å2": 20.2}, {"assignment": "bend of OH on Si", "at": "O98", "share_percent": 51, "mixed_with": "Si–O stretch of OH on Si (30%); motion of the slab's own bonds (15%)", "modes": 1, "harmonic_per_cm": {"r²SCAN+rVV10": 836, "rev-vdW-DF2": 818, "PBEsol": 810}}], "strongest_left_out_for_their_coupling": ["bend of OH on Si", "skeletal bend at Ru on two O", "antisymmetric Ru–O stretch of O on Ru and Si"], "agreement": "rev-vdW-DF2's wavenumbers lie a mean 3.4% below r²SCAN+rVV10's, and it agrees on the order of 10 of 10 pairs of bands 20 to 200 cm⁻¹ apart. PBEsol's wavenumbers lie a mean 2.8% below r²SCAN+rVV10's, and it agrees on the order of 10 of 10 pairs of bands 20 to 200 cm⁻¹ apart.", "positions_Å": "Si69 5.86 11.43 13.20; Si72 8.62 6.68 13.39; Si74 7.18 14.03 13.57; O90 7.00 10.50 13.83; O94 9.10 8.28 13.30; H95 8.98 8.81 12.51; O96 7.39 6.71 14.42; H97 6.87 15.93 14.74; O98 7.25 15.05 14.81; Ru101 6.94 8.65 14.35"}, "difference_spectrum": {"about": "r²SCAN+rVV10's harmonic spectrum of the moving groups alone, after the step less before, for a field along the normal, with Gaussian lines 20 cm⁻¹ wide at half height. These are its largest peaks above 1130 cm⁻¹ that come from the bands given, each as the km/mol of one line of the same height. A band that only shifts makes a loss beside a gain, though one of the two can be too low or too weak to be listed. Gases aren't included. Nor are any groups that were held, whose intensities can change by as much or more, as an adsorbate screens or turns them.", "peaks": [{"per_cm": 3794, "mostly": "O–H stretch of weakly hydrogen-bonded OH on Si"}, {"per_cm": 3745, "loss": 1.1, "mostly": "O–H stretch of weakly hydrogen-bonded OH on Si"}, {"per_cm": 3409, "mostly": "O–H stretch of hydrogen-bonded OH on Ru and Si"}, {"per_cm": 3218, "loss": 3.2, "mostly": "C–H stretch of CH on two C and Ru"}, {"per_cm": 3019, "loss": 5.9, "mostly": "symmetric C–H stretch of CH₃ on C"}, {"per_cm": 2989, "loss": 4.6, "mostly": "symmetric C–H stretch of CH₂ on two C"}, {"per_cm": 2783, "mostly": "O–H stretch of hydrogen-bonded OH on Si"}, {"per_cm": 1460, "loss": 2.1, "mostly": "scissor of CH₂ on two C"}, {"per_cm": 1400, "loss": 1.8, "mostly": "C–C stretch of CH on two C and Ru"}, {"per_cm": 1171, "mostly": "bend of OH on Si"}], "held_groups": "By PBEsol's forces in fields of ±0.1 V/Å, and with each bond as a local mode, the held bonds' stretches' summed normal intensity goes from 45 to 58 km/mol for 2 O–H."}, "notes": ["The runs after the step had spin. They started from the moments of our DFT code's search for the lowest electronic state, and r²SCAN+rVV10's held the total moment at 4 μB. No other state was tried in VASP.", "Each run's warm-up is at the atoms' fixed density, where VASP warns that the stress and forces aren't correct. Those forces aren't used."], "run_times": ["r²SCAN+rVV10 relaxation in VASP, after a rough warm-up in PBEsol, 2 runs (100 to 117 atoms): 2,310 to 6,068 s each on 32 vCPUs (AMD EPYC).", "r²SCAN+rVV10 force constants and dipole derivatives by finite differences in VASP, after a rough warm-up in PBEsol, 15 runs (100 to 117 atoms): 1,685 to 14,889 s each on 32 vCPUs (AMD EPYC, Intel Xeon).", "rev-vdW-DF2 relaxation in VASP, after a rough warm-up in PBEsol, 2 runs (100 to 117 atoms): 3,936 to 4,184 s each on 16 vCPUs (AMD EPYC).", "rev-vdW-DF2 force constants and dipole derivatives by finite differences in VASP, after a rough warm-up in PBEsol, 12 runs (100 to 117 atoms): 533 to 14,355 s each on 16 vCPUs (AMD EPYC, Intel Xeon).", "PBEsol relaxation in VASP, after a rough warm-up in PBEsol, 2 runs (100 to 117 atoms): 2,266 to 3,021 s each on 16 vCPUs (AMD EPYC).", "PBEsol force constants and dipole derivatives by finite differences in VASP, after a rough warm-up in PBEsol, 12 runs (100 to 117 atoms): 703 to 10,242 s each on 16 vCPUs (AMD EPYC, Intel Xeon).", "PBEsol Born charges by perturbation theory in VASP, after a rough warm-up in PBEsol (117 atoms): 2,285 s on 16 vCPUs (AMD EPYC).", "PBEsol forces in two fields along the normal in VASP, after a rough warm-up in PBEsol, 2 runs (100 to 117 atoms): 522 to 1,001 s each on 16 vCPUs (AMD EPYC)."]}